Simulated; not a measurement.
{"formula": "ZnPt3O6", "space_group": "Cmmm", "property": "surface energy and band edges", "of": {"face": "(0 0 1)", "termination": "half a plane of Pt2O2, with ZnPtO4 at 1.59 Å beneath it as cut"}, "method": {"name": "r²SCAN on a slab, with HSE06 for the band edges that are marked so", "program": "dft", "known_error": "In our tests on ten faces, ionisation energies were on average 0.4 eV off in HSE06 and 0.8 in r²SCAN, and up to 1.1 and 1.7 too low (MgO), and seven faces' affinities 0.3 and 0.4 eV off on average, and up to 0.9 and 1.2; the surface energy is untested."}, "notes": ["The band edges given are the crystal's own.", "The surface stress is rough: in our test on one face of a metal, it went from 0.8 to 1.9 N/m with the mesh and the thickness.", "The cut leaves half of one plane on each side, and a face that ends in a whole plane can have very different values.", "The cut breaks 17.0 Pt–O (2.02 to 2.04 Å) and 5.7 Zn–O (2.17 Å) bonds per nm², for the two new faces together.", "The slab is bare and stoichiometric. A learned potential (PET-OMat) chose its cut and starting positions, from which r²SCAN relaxed it, with its middle held. A reconstruction may have been missed.", "The values leave out spin–orbit coupling.", "The remaining notes are on the crystal's structure and ground state.", "The gap of an oxide of Zn, Cd, In or tetravalent Sn in r²SCAN is often half the real one."], "caution": "Some of these results are doubtful; see the notes after them.", "structure": {"cell": {"a": 7.112, "b": 9.937, "c": 3.173}, "sites": [["Zn", "2a", 0, 0, 0], ["Pt", "2b", 0.5, 0, 0], ["Pt", "4f", 0.25, 0.25, 0.5], ["O", "4j", 0, 0.1493, 0.5], ["O", "8p", 0.211, 0.3722, 0]], "relaxed_in": "r²SCAN", "starting_structure": "a calculated one from the Materials Project", "slab": {"atoms": 60, "thickness_A": 19.0, "surface_cell": {"a": 6.11, "b": 6.11, "gamma": 108.8}}}, "values": {"surface_energy_J_per_m2": 2.04, "ionisation_energy_eV": 6.17, "electron_affinity_eV": 5.62, "ionisation_energy_hse06_eV": 6.36, "electron_affinity_hse06_eV": 5.13, "work_function_eV": 6.42, "gap_at_face_eV": 0.0, "tensile_surface_stress_averaged_over_directions_N_per_m": -1.0, "outer_atoms_move_out_from_slab_middle_A": {"Pt": -0.4, "O": 0.28}}, "ground_state": {"method": "r²SCAN", "program": "dft", "energy_above_hull_meV_per_atom": 0, "magnetic_order": "none"}, "notes_on_the_results": {"notes": ["Relaxing moves Pt atoms by up to 1.2 Å, so the values are of a face that has rearranged, and may no longer end as it was cut.", "The face has states of its own at the Fermi level. Moments or a larger reconstruction could open a gap and lower the energy.", "In the slab's middle the Fermi level lies 0.2 eV under the crystal's gap. In a thick crystal, charge would pass between the face and the inside and bend the bands, so the ionisation energy and the affinity may be too low by about as much.", "HSE06 was run on a mesh that is coarse for a slab with no gap, so its band edges are less sure.", "Another cut of this face, which the learned potential puts about as low or lower, wasn't calculated to the end or failed a check."]}, "run_times": {"this_property": ["The learned potential PET-OMat, first guess at the structure, which DFT may not use (10 atoms): 9 s on 4 vCPUs (AMD EPYC).", "The learned potential PET-OMat, screening and relaxations of candidate slabs, 3 runs (at most 128 atoms): from 88 s (1 face) to 6.7 min (13 faces) on 16 vCPUs, summing to 10 min.", "r²SCAN relaxation in a fixed cell, 8 runs (cell with vacuum): from 24 s (40 atoms, 16 k-points, 7 steps) to 2.2 min (80 atoms, 36 k-points, 5 steps) on 16 vCPUs (AMD EPYC), summing to 9.1 min.", "r²SCAN single point, 15 runs: from 9 s (10 atoms, 1,701 k-points) to 3.0 min (80 atoms, 72 k-points, cell with vacuum) on 16 vCPUs (AMD EPYC), summing to 14 min.", "r²SCAN single point, 4 runs: from 10 s (10 atoms, 270 k-points) to 26 s (40 atoms, 9 k-points, cell with vacuum) on 4 vCPUs (AMD EPYC), summing to 58 s.", "r²SCAN single point with band energies (60 atoms, 25 k-points, bands at 13 k-points, cell with vacuum): 40 s on 16 vCPUs (AMD EPYC).", "r²SCAN single point with band energies (10 atoms, 150 k-points, bands at 1 k-point): 8 s on 4 vCPUs (AMD EPYC).", "HSE06 single point with band energies (10 atoms, 150 k-points, bands at 4 k-points): 28 s on 16 vCPUs (AMD EPYC).", "HSE06 single point, 2 runs (40 atoms, cell with vacuum): 6.2 min (9 k-points) and 22 min (16 k-points) on 16 vCPUs (AMD EPYC).", "HSE06 single point, unfinished (60 atoms, 12 k-points, cell with vacuum): 5.0 h on 16 vCPUs (AMD EPYC).", "Together these used 97 vCPU-hours.", "These runs were for 5 cuts of its faces together."]}}